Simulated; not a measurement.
{"formula": "YCoRuB2", "space_group": "I-4m2", "property": "plasma frequency and Fermi velocity", "method": {"name": "r²SCAN", "program": "The DFT code and BoltzTraP2 26.3.1", "known_error": "In our tests on 28 metals, its plasma frequencies missed the measured ones by 13% in the median and were mostly too high, most of all in the magnets Fe and FeSn, at 1.7 and 2.6 times the measured."}, "notes": ["BoltzTraP2 interpolated the bands from 264 irreducible k-points. The sums over the Fermi surface are at 300 K, without spin–orbit coupling. The plasma frequency is Drude's, unscreened. All electrons are taken to have one mean free path λ, which isn't calculated. Correlations that make electrons heavier are left out.", "The remaining notes are on the crystal's structure and ground state.", "r²SCAN puts the magnetic metals Cr, Fe and Co too low in energy beside many of their compounds, so one that has been made can seem unstable, most of all where that element is among its competing phases."], "values": {"plasma_frequency_eV": 2.68, "rms_fermi_velocity_1e5_m_per_s": 4.4, "resistivity_times_mean_free_path_1e-16_ohm_m2": 31.1, "lowest_plasma_frequency_eV": 1.9, "highest_plasma_frequency_eV": 3.0, "resistivity_times_mean_free_path_along_best_axis_1e-16_ohm_m2": 25.6, "resistivity_times_mean_free_path_along_worst_axis_1e-16_ohm_m2": 54.5}, "structure": {"cell": {"a": 3.737, "c": 9.411}, "sites": [["Y", "2a", 0, 0, 0], ["Co", "2c", 0, 0.5, 0.25], ["Ru", "2d", 0, 0.5, 0.75], ["B", "4e", 0, 0, 0.3395]], "relaxed_in": "r²SCAN", "starting_structure": "a calculated one from the Alexandria database"}, "ground_state": {"method": "r²SCAN", "program": "dft", "energy_above_hull_meV_per_atom": 36, "magnetic_order": "none"}, "notes_on_the_results": {"notes": ["The plasma frequency is 3.00 eV in the ab plane and 1.90 along c, with a root mean square of 2.68. On their own k-mesh, these sums have 0.19 states per eV and atom at the Fermi level.", "The resistivity times λ is 25.6 × 10⁻¹⁶ Ω m² in the ab plane and 54.5 along c, with a harmonic mean of 31.1."]}, "run_times": {"this_property": ["r²SCAN single point with band energies, 3 runs (5 atoms, 864 k-points): from 11 s (bands at 108 k-points) to 18 s (bands at 320 k-points) on 4 vCPUs (AMD EPYC), summing to 44 s.", "BoltzTraP2, band interpolation and Boltzmann transport, 2 runs (5 atoms): 4 s (4 bands, 108 irreducible k-points) and 6 s (5 bands, 264 irreducible k-points) on 4 vCPUs (AMD EPYC).", "Together these used 3.6 vCPU-minutes."]}}